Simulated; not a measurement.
{"defect": "interstitial O", "stack": "amorphous HfO₂ between Pt(111) electrodes", "series": ["Interstitial O, in a stack of amorphous HfO₂ between Pt(111) electrodes, by its depth", "Interstitial O at the interface, for amorphous HfO₂ between electrodes, by the electrode", "Interstitials at interface 1, in a stack of amorphous HfO₂ between Pt(111) electrodes, by the element"], "model": "The clean cell has 213 atoms and an area of 101 Å², with sides of 10.0 and 10.0 Å. It repeats the electrode and the oxide with no vacuum, so it's a shorted capacitor with two interfaces, whose outer planes of metal are 19.1 Å apart. The electrode is 5 atomic planes of fcc Pt(111). It has r²SCAN's lattice. The oxide has its exact formula, with no further oxygen for the electrode. So thin a glass lies partly in layers along the electrodes. The learned potential PET-MAD melted the oxide and cooled it over 19 ps to its bulk's density, with springs that kept the electrode whole and the layers from mixing. r²SCAN took the lowest of 3 such stacks, tried 28 local disturbances on it (none of the last round lowered it by over 0.06 eV), and relaxed its atoms and period. It is one model, and a real interface has many structures. A barrier comes from a straight line through the oxide's inner potentials, extended towards the metal, though in a glass they can bend. ", "method": "Plane-wave PAW DFT, with waves that fade out about a cutoff of 510 eV and end at 561, a shifted 2×2×1 k-mesh and 0.2 eV of Gaussian smearing, extrapolated to none. The meta-GGA r²SCAN relaxed all the atoms. The screened hybrid HSE06, the meta-GGA LAK and the GGA PBEsol are single points on its structures. Each functional's last run had a search for lower electronic states, and a free spin unless a note says otherwise. A hybrid gives the oxide the widest gap of these, and is the least suited to the metal. The learned potential PET-MAD tried it in 14 voids of this region, and relaxed 30 more starts around the best. r²SCAN relaxed 5 of the resulting forms. Before r²SCAN's lowest form was chosen, another learned potential relaxed 64 distortions of the best so far, and r²SCAN relaxed 1 of the new forms that it gave. The lattice is the clean stack's. Every formation energy includes r²SCAN's step to a 4×4×1 mesh, which is +0.00 eV. The oxide's band edges are its bulk's in the same functional, lined up by the potential at its inner atoms. A glass's lie in the tails of its bands. The cell is neutral, so any charge on the defect comes from the electrodes, whose Fermi level sets it. Every value is for this cell's 9.9 × 10¹³ defects per cm², with no correction to a lone defect. Inside the oxide that density favours smaller charges, lowers a positive defect's levels and raises a negative one's. No value has vibrations or temperature.", "known_errors": "Against 10 measured barriers for electrons, in stacks with stoichiometric interfaces, HSE06 was 1.34 eV off on average (42% of their size), mostly too low. That failed our check, as it did no better between like cases than predicting no change. Against 8 measured barriers for electrons, in stacks with oxidised interfaces, HSE06 was 0.80 eV off on average (25% of their size), mostly too low. That failed our check, as it did no better between like cases than predicting no change. A defect's shift of the barrier had the measured sign in 9 of 9 cases in HSE06, as a median over sites, though 7 of those medians were under 0.1 eV. No formation energy or size of a shift was checked. Where this model's barriers differ from a real gate's, a defect inside the oxide can take another charge there, and its energy differs by about its charge times that. In r²SCAN, doubling the cell's area (at one k-point) lowered the formation energies of charged defects inside the oxide by 0.07 to 0.21 eV in HfO₂ (four cases, averaging 3.5% of their mean size) and by 0.4 to 0.5 eV in SiO₂ (three, 23%). It moved two in amorphous Al₂O₃ by −0.1 and +0.7 eV, the second of which had rebuilt the small cell's glass, and two at an interface by up to 0.06 eV. A harder search, from other random starts, agreed within 0.02 eV in 22 of 23 sampled cases, and lowered one O vacancy in a glass by 1.4 eV (23%). Both used only PET-MAD. Further starts from another learned potential lowered 5 of 50 cases by over 0.1 eV, by a median of 0.4 eV (19%) and up to 4.8, and the method says whether this case had those. No search annealed, so a lower form can still be missed, above all in a glass.", "notes": ["In r²SCAN the bonding also changed over 5 Å from the defect (Hf143–O144), which is particular to this model, and the bands' shifts include that dipole.", "With a free spin HSE06 makes a false magnet of this electrode (0.46 μB on its average atom), so its values here have no spin.", "With a free spin LAK makes a false magnet of this electrode (0.43 μB on its average atom), so its values here have no spin."], "conventions": "A formation energy exchanges atoms with O₂ molecules. Edges and peaks count from the Fermi level, and the near atoms' places from the defect, with z rising through the oxide from interface 1 to 2. The barrier runs from the Fermi level to the oxide's conduction edge. The bands' shift fades towards a far electrode because the two are shorted. The barrier's shift follows that of the bands back to the nearer interface, and a positive one raises the electrode's effective work function. A peak is one in the density of Kohn–Sham states on the oxide's atoms near the defect, between −5 and +2.8 eV, and isn't a charge transition level. An orbital of both spins that lay wholly on those atoms would count as two states.", "electron_barrier_of_the_clean_interface_eV": {"HSE06": 3.23, "LAK": 2.77, "r²SCAN": 2.7, "PBEsol": 2.36}, "shift_of_that_barrier_eV": {"HSE06": -0.07, "LAK": -0.07, "r²SCAN": -0.07, "PBEsol": -0.07}, "agreement_of_the_functionals": {"formation_energy": "the same sign in all, with a spread of 0.47 eV, or 33% of its mean size", "shift_of_the_barrier": "the same sign in all, with a spread of 0.00 eV, or 0% of its mean size"}, "relaxed_structure": {"r²SCAN": {"bonds_angstrom": {"O214": {"Pt65": 2.06, "Hf168": 2.06, "Hf184": 2.14, "Hf96": 2.3}}, "new_bonds_between_host_atoms_angstrom": {"Pt63–O174": 2.25, "Pt66–O127": 2.06, "Hf96–O110": 2.23, "Hf120–O159": 2.22, "Hf143–O144": 2.78}, "broken_bonds_angstrom": {"Pt65–O159": 4.33, "O110–Hf195": 3.25, "O127–Hf204": 3.06, "O159–Hf184": 3.01}, "largest_move_of_a_host_atom_angstrom": {"within 5 Å": 2.21, "beyond": 0.48}, "near_atoms_angstrom": {"O214": [0.0, 0.0, 0.0], "Pt65": [-0.15, 0.87, -1.86], "Hf168": [-0.74, 1.66, 0.99], "Hf184": [1.82, -0.65, 0.93], "Hf96": [-1.5, -1.48, 0.93], "O159": [-0.81, -0.12, 2.3], "O99": [-2.52, 0.39, 0.35], "O213": [1.59, 1.32, 1.56], "O150": [0.41, -2.25, 1.3], "Pt64": [-1.03, -1.78, -1.86], "Pt68": [1.73, -1.13, -1.9], "O127": [0.55, 3.33, 0.48], "Pt61": [-2.97, 0.34, -1.67], "Pt69": [2.46, 1.68, -1.77], "O156": [1.76, -0.54, 3.13], "O142": [-0.55, 2.41, 2.84], "O115": [-2.14, 3.07, 0.46]}}}, "other_minima_without_the_electronic_search": {"r²SCAN": [{"eV_higher": 0.37, "bonded_to": "three Pt and two Hf"}, {"eV_higher": 0.41, "bonded_to": "three Hf and one Pt"}, {"eV_higher": 0.58, "bonded_to": "three Pt and one Hf"}, {"eV_higher": 0.79, "bonded_to": "two Hf and two Pt"}]}, "electrons": {"HSE06": {"oxide_edges_nearest_the_defect_in_the_clean_stack_eV": {"valence": -2.33, "conduction": 3.23}, "those_edges_as_the_layer_of_defects_shifts_them_eV": {"valence": -2.36, "conduction": 3.19}, "peaks_that_it_adds_in_that_gap": "none found", "bader_electrons_gained_by_the_electrode": -0.93, "bader_charges": {"O214": -1.21, "Pt65": 0.09, "Hf168": 2.72, "Hf184": 2.71, "Hf96": 2.64}, "their_changes_from_the_clean_stack": {"Pt65": 0.08, "Hf168": 0.07, "Hf184": 0.02, "Hf96": 0.04}, "shift_of_the_oxide's_bands_eV_by_distance_from_that_interface": {"4 Å": -0.03, "7 Å": -0.05, "10 Å": -0.07, "12 Å": -0.07, "15 Å": -0.04}}, "LAK": {"oxide_edges_nearest_the_defect_in_the_clean_stack_eV": {"valence": -1.82, "conduction": 2.77}, "those_edges_as_the_layer_of_defects_shifts_them_eV": {"valence": -1.85, "conduction": 2.73}, "peaks_that_it_adds_in_that_gap": "none found", "bader_electrons_gained_by_the_electrode": -0.95, "bader_charges": {"O214": -1.23, "Pt65": 0.07, "Hf168": 2.72, "Hf184": 2.71, "Hf96": 2.64}, "their_changes_from_the_clean_stack": {"Pt65": 0.07, "Hf168": 0.07, "Hf184": 0.02, "Hf96": 0.04}, "shift_of_the_oxide's_bands_eV_by_distance_from_that_interface": {"4 Å": -0.03, "7 Å": -0.04, "10 Å": -0.07, "12 Å": -0.06, "15 Å": -0.04}}, "r²SCAN": {"oxide_edges_nearest_the_defect_in_the_clean_stack_eV": {"valence": -1.75, "conduction": 2.7}, "those_edges_as_the_layer_of_defects_shifts_them_eV": {"valence": -1.78, "conduction": 2.66}, "peaks_that_it_adds_in_that_gap": "none found", "bader_electrons_gained_by_the_electrode": -0.92, "bader_charges": {"O214": -1.19, "Pt65": 0.08, "Hf168": 2.67, "Hf184": 2.66, "Hf96": 2.59}, "their_changes_from_the_clean_stack": {"Pt65": 0.07, "Hf168": 0.07, "Hf184": 0.02, "Hf96": 0.04}, "spin_on_the_near_atoms_muB": 0.0, "shift_of_the_oxide's_bands_eV_by_distance_from_that_interface": {"4 Å": -0.04, "7 Å": -0.05, "10 Å": -0.07, "12 Å": -0.06, "15 Å": -0.03}}, "PBEsol": {"oxide_edges_nearest_the_defect_in_the_clean_stack_eV": {"valence": -1.53, "conduction": 2.36}, "those_edges_as_the_layer_of_defects_shifts_them_eV": {"valence": -1.57, "conduction": 2.32}, "peaks_that_it_adds_in_that_gap": "none found", "bader_electrons_gained_by_the_electrode": -0.85, "bader_charges": {"O214": -1.13, "Pt65": 0.07, "Hf168": 2.56, "Hf184": 2.55, "Hf96": 2.47}, "their_changes_from_the_clean_stack": {"Pt65": 0.06, "Hf168": 0.07, "Hf184": 0.02, "Hf96": 0.04}, "spin_on_the_near_atoms_muB": 0.0, "shift_of_the_oxide's_bands_eV_by_distance_from_that_interface": {"4 Å": -0.04, "7 Å": -0.04, "10 Å": -0.06, "12 Å": -0.06, "15 Å": -0.03}}}, "run_times": ["survey of an interstitial's places with the learned potential PET-MAD (214 atoms): 116 s on 16 vCPUs (AMD EPYC).", "search of the defect's forms with the learned potential PET-MAD (214 atoms): 361 s on 16 vCPUs (AMD EPYC).", "relaxation with r²SCAN, 8 runs (213 to 214 atoms): 173 to 464 s each on 16 vCPUs (AMD EPYC).", "single point with r²SCAN, 4 runs (213 to 214 atoms): 204 to 658 s each on 32 vCPUs (AMD EPYC).", "relaxations with a learned potential, and not DFT (214 atoms): 12 s on one shared H100.", "single point with HSE06, 3 runs (213 to 214 atoms): 74 to 437 s each on one H200.", "single point with LAK (213 atoms): 2,250 s on 32 vCPUs (AMD EPYC).", "single point with LAK, 2 runs (213 to 214 atoms): 484 to 518 s each on 16 vCPUs (AMD EPYC).", "single point with PBEsol, 2 runs (213 to 214 atoms): 351 to 473 s each on 32 vCPUs (AMD EPYC)."]}